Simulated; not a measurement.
{"formula": "Ag2Al2Te3Se", "space_group": "C2", "property": "point defect", "of": {"defect": "Te vacancy", "site": ["Te", "2a", 0, 0.7102, 0]}, "method": {"name": "DD-RSH-CAM supercell at one k-point, with the atoms held where r²SCAN+rVV10 left them after a search in PBEsol, and corrected for its size", "program": "VASP 6.6.1, with our DFT code for the band gap and the permittivities, and pydefect 0.10.1 for the correction", "known_error": "Seven anion vacancies' levels were 0.2 eV from measured ones on average."}, "notes": ["Charges from +2 to −2 were calculated, in a supercell of 48 atoms whose images lie 11.6 Å apart. There, at one mean-value k-point, away from Γ, VASP relaxed 15 defect structures with PBEsol, and then, with r²SCAN+rVV10, the best at each charge that the defect held. A relaxation stops, often at its first step in the second functional, once it is predicted to gain under 4 meV more in the first or 8 meV in the second, and that gain is counted. One that runs out of steps may have up to 50 meV left. The size correction (after Kumagai and Oba) uses a static permittivity of 9.1 to 9.4 by axis. Of two sites it is on the one that is lowest at a charge of +2, by 0.24 eV in PBEsol. Its other charges were started only there, and on another site its levels may differ.", "The remaining notes are on the crystal's structure and ground state.", "r²SCAN+rVV10 puts Cu's and Ag's filled d levels too high, so such a compound's gap is typically 0.6 to 1.1 eV too narrow, and can close.", "With spin–orbit coupling a gap in r²SCAN+rVV10 is usually too narrow, so it needn't be nearer the real one than the gap without."], "caution": "Some of these results are doubtful; see the notes after them.", "values": {"host_band_gap_eV": 2.47, "stable_charges": [2, 0, -1, -2], "transition_levels": [{"charges": "+2/0", "above_valence_band_eV": 0.77, "below_conduction_band_eV": 1.7}, {"charges": "0/-1", "above_valence_band_eV": 1.48, "below_conduction_band_eV": 1.0}, {"charges": "-1/-2", "above_valence_band_eV": 1.89, "below_conduction_band_eV": 0.58}]}, "structure": {"cell": {"a": 13.175, "b": 6.289, "c": 6.218, "beta": 117.11}, "sites": [["Ag", "4c", 0.1188, 0, 0.8582], ["Al", "4c", 0.1205, 0.4774, 0.3822], ["Te", "2a", 0, 0.7102, 0], ["Te", "4c", 0.25, 0.7346, 0.7307], ["Se", "2b", 0, 0.27, 0.5]], "relaxed_in": "r²SCAN+rVV10", "starting_structure": "a calculated one from the Open Quantum Materials Database"}, "ground_state": {"method": "r²SCAN+rVV10", "program": "our DFT code", "energy_above_hull_meV_per_atom": 15, "magnetic_order": "none"}, "notes_on_the_results": {"notes": ["VASP then ran DD-RSH-CAM on five of the defect's structures and on the perfect cell, with the atoms held. Those are the states that were stable in r²SCAN or might become so, and the hybrid hasn't tested any other charge. The valence-band top is the perfect cell's highest level, moved by r²SCAN's step from its k-point to the true top, and the gap of 2.5 eV is DD-RSH-CAM's by our DFT code. These values leave out spin–orbit coupling, which narrows the ground state's gap by 0.13 eV. DD-RSH-CAM's share of exact exchange falls from 100% at short range to 14% at long range, which is the inverse of the crystal's electronic permittivity, and is half way between at 0.4 Å.", "As the Fermi level rises through the gap, the defect's charge goes from +2 to 0, then −1, then −2. (+2/0) lies 0.77 eV above the valence-band top and 1.70 eV below the conduction-band bottom. It takes more than one electron at once (negative U), and there the charge +1 lies 0.63 eV higher. (0/−1) lies 1.48 eV above the valence-band top and 1.00 eV below the conduction-band bottom. (−1/−2) lies 1.89 eV above the valence-band top and 0.58 eV below the conduction-band bottom.", "Counting from the valence-band top, the study from r²SCAN+rVV10's energies, in HSE06's gap of 2.1 eV, has (+2/0) at 0.36 eV; (0/−1) at 1.32 eV; (−1/−2) at 1.61 eV. That puts (+2/0) 1.70 eV, (0/−1) 0.75 eV and (−1/−2) 0.46 eV below HSE06's conduction-band bottom.", "At a charge of +2, one Al atom nearby moves 1.1 Å away from the site, and then has 1 Se at 2.35 Å and 2 Te at 2.54 to 2.58 Å, while one other Al atom moves 1.1 Å away from the site. At a charge of 0, one Ag atom nearby moves 1.8 Å towards the site, and then has 1 Ag at 2.65 Å, 2 Al at 2.82 to 2.86 Å and 1 Te at 2.82 Å, while one other Ag atom moves 1.7 Å towards the site. At a charge of −1, with one unpaired electron and 67% of the atoms' spin on two Al, two Te and two Ag, one Ag atom nearby moves 1.8 Å towards the site, and then has 1 Ag at 2.63 Å, 2 Al at 2.77 to 2.81 Å and 1 Te at 2.84 Å, while one other Ag atom moves 1.8 Å towards the site. At a charge of −2, one Ag atom nearby moves 2.4 Å, into the empty site, and then has 2 Al at 2.47 to 2.58 Å and 1 Ag at 2.73 Å, while one other Ag atom moves 1.4 Å.", "At a charge of −2 it has in effect become Ag on Te's site beside a vacancy of Ag. No barrier to that change was calculated, so a plain vacancy may persist, with other levels. Only the nearest neighbours are listed, so longer bonds may be left out."]}, "run_times": {"this_property": ["Our DFT code, r²SCAN DFPT permittivity and Born charges with their ground state (8 atoms, 72 k-points, 6×6×6 k-mesh for the density and further k-points of its own for the field's response): 59 s on 16 vCPUs (AMD EPYC).", "Our DFT code, RPA@r²SCAN dielectric matrix at one q-point with its ground state (8 atoms, 4 k-points, 957 empty bands, 150 eV screening cutoff): 23 s on 16 vCPUs (AMD EPYC).", "Our DFT code, DD-RSH-CAM single point (8 atoms, 50 k-points): 1.7 min on 16 vCPUs (AMD EPYC).", "Our DFT code, DD-RSH-CAM's screened stand-in single point with band energies (8 atoms, 50 k-points, bands at 3 k-points): 2.2 min on 16 vCPUs (AMD EPYC).", "Our DFT code, r²SCAN single point, 2 runs (8 atoms): 12 s (48 k-points) and 15 s (180 k-points) on 4 vCPUs (AMD EPYC).", "Our DFT code, r²SCAN single point with band energies, 3 runs (8 atoms): from 7 s (48 k-points, bands at 5 k-points) to 23 s (75 k-points, bands at 4 k-points) on 4 vCPUs, summing to 46 s.", "Our DFT code, HSE06 single point with band energies (8 atoms, 50 k-points, bands at 3 k-points): 1.7 min on 16 vCPUs (AMD EPYC).", "Our DFT code, r²SCAN DFPT Γ-point phonons, permittivity and Born charges with their ground state (8 atoms, 72 k-points, 6×6×6 k-mesh for the density and further k-points of its own for the field's response): 6 s on one H100 GPU.", "pydefect, finite-size charge corrections, 20 runs: 2 to 3 s each on 4 vCPUs (AMD EPYC), summing to 50 s.", "Its runs, timed or not, include those on the perfect crystal, and the semilocal search for the defect's structures."]}}